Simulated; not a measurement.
{"title": "Sc in place of Ga, by its depth in GaN(11-20)", "sort": "surface segregation", "process": "epitaxy on GaN from the vapour, or its doping, pretreatment or contamination", "equation": "Sc (deep) + Ga (shallow) → Sc (shallow) + Ga (deep)", "surface": "GaN(11-20): the unreconstructed a-plane. It is clean.", "series": [{"series": "surface segregation, as the dopant changes (its sublattice: cation sites; crystal: GaN; face: (11-20); cover: none)", "what_changes": "the dopant", "here": "Sc"}, {"series": "surface segregation, as the face changes (dopant: Sc; its sublattice: cation sites; crystal: GaN; cover: none)", "what_changes": "the face", "here": "(11-20)"}, {"series": "surface segregation, as the crystal changes (dopant: Sc; its sublattice: cation sites; face: (11-20); cover: none)", "what_changes": "the crystal", "here": "GaN"}], "method": {"slab": "The slab has 8 atomic layers, and was built at the bulk's r²SCAN+rVV10 lattice constants. Its lowest layer is held, as is the underside's ending of H. The top's reconstruction and cover were chosen, and weren't tested against others. The dopant was relaxed from the lattice's sites. No other form, such as an interstitial, was searched for. For this record DFT relaxed all but the 32 held atoms of the slab's 144 (Ga₆₃ScN₆₄H₁₆), in a periodic cell of 11.01 by 10.35 Å at 90° (1.14 nm²) that is 25 Å high.", "dft": "Plane-wave PAW DFT in our DFT code, with a cutoff of 510 eV (around which the plane waves fade out), a 2×2 mesh of k-points shifted from Γ by 0.5 and 0.5 of a step, Gaussian smearing of 0.02 eV and a dipole correction. Structures were converged on r²SCAN+rVV10's own forces, to 0.03 eV/Å unless a doubt says otherwise, by our optimiser, in which a learned potential only chooses the next point. Each energy is then a single point with a search for lower electronic states, magnetic ones included. The values in HSE06-D3(BJ), rev-vdW-DF2, RPBE and ωB97M-V are such single points on r²SCAN+rVV10's structures, and not those methods' own minima or saddles. RPBE has no dispersion term, so can put a state that dispersion binds, as it does a large adsorbed molecule, far too high.", "search": "Each slab was relaxed by DFT from the built lattice, with no search for rebuilt forms, so a lower form may exist."}, "known_errors": ["This sort of step missed our check against measurements. Against 6 measured segregation enthalpies on Si(001) and Ge(001), r²SCAN+rVV10 was off by 0.29 eV on average (53% of their mean size), and too low in 4. On the same structures the error was 0.30 eV (53%) in HSE06-D3(BJ), 0.26 eV (47%) in rev-vdW-DF2, 0.28 eV (51%) in RPBE. Of 9 differences over 0.3 eV between those cases, r²SCAN+rVV10 had the right sign in 8, and was off by 0.39 eV (72%) on average. The references are all one laboratory's, from growth that may not have reached equilibrium, and no compound was checked.", "On our structures, mostly of non-metals, VASP's single points repeated 133 of r²SCAN+rVV10's barriers to 0.008 eV on average (1% of their mean size), and 159 reaction energies to 0.012 eV (1%). A finer k-mesh moved such values by under 0.01 eV on average (under 1%), and by 0.17 eV at most.", "Segregation energies can depend more on the k-mesh than that average, where the dopant gives a carrier. A dopant can also give its carrier to the surface's own states, and its energy then needn't have levelled off by the deep reference's layer.", "Energies are electronic ones, extrapolated to no smearing, with no zero-point, thermal or entropy terms and no spin–orbit coupling. They hold for this slab and coverage, and the slab's size wasn't varied for this case."], "values": [{"quantity": "segregation energy to the top atomic layer", "definition": "The neutral slab's energy with the Sc atom there, less that with it in the fifth atomic layer, so it's negative where the shallower site is favoured. There is one Sc atom to 114 Å² of the face, so neither state is the dilute bulk's.", "eV": {"r²SCAN+rVV10": -0.69, "HSE06-D3(BJ)": -0.52, "rev-vdW-DF2": -0.65, "RPBE": -0.63, "ωB97M-V": -0.66}, "agreement": "The slab's 4 methods with dispersion agree on the sign, and span 0.17 eV, or 25% of r²SCAN+rVV10's value. RPBE, without dispersion, has the same sign as r²SCAN+rVV10."}, {"quantity": "segregation energy to the second atomic layer", "definition": "As for the value before, at this site.", "eV": {"r²SCAN+rVV10": -0.11, "HSE06-D3(BJ)": -0.07, "rev-vdW-DF2": -0.1, "RPBE": -0.07, "ωB97M-V": -0.11}, "agreement": "The slab's 4 methods with dispersion agree on the sign, and span 0.04 eV, or 36% of r²SCAN+rVV10's value. RPBE, without dispersion, has the same sign as r²SCAN+rVV10."}, {"quantity": "segregation energy to the third atomic layer", "definition": "As for the value before, at this site.", "eV": {"r²SCAN+rVV10": -0.03, "HSE06-D3(BJ)": -0.02, "rev-vdW-DF2": -0.03, "RPBE": -0.03, "ωB97M-V": -0.03}, "agreement": "The slab's 4 methods with dispersion agree on the sign, and span 0.01 eV."}, {"quantity": "segregation energy to the fourth atomic layer", "definition": "As for the value before, at this site.", "eV": {"r²SCAN+rVV10": 0.03, "HSE06-D3(BJ)": 0.02, "rev-vdW-DF2": 0.03, "RPBE": 0.02, "ωB97M-V": 0.03}, "agreement": "The slab's 4 methods with dispersion agree on the sign, and span 0.01 eV."}], "states": {"about": "All of these are r²SCAN+rVV10's, unless a key names another method. An atom's number is its place in the cell, and a bonded neighbour is any atom within about 1.3 times the sum of the covalent radii, which at a saddle can be a mere contact. A slab's gap and edges are those of the whole thin slab at its k-points, surface states and underside included, so they aren't the material's own. Those points omit Γ, so they can overstate even the slab's gap, and serve only to compare states. The dipole is the whole cell's, and is positive where its positive end is on top.", "each": [{"state": "Sc in the top atomic layer", "formula": "Ga₆₃ScN₆₄H₁₆", "forms_relaxed_by_dft": 1, "bonded_neighbours_Å": {"Sc10": "N12 1.98, N7 2.00, N24 2.10"}, "bader_charges_e": {"Sc10": 1.88}, "gap_eV": {"r²SCAN+rVV10": 2.97, "HSE06-D3(BJ)": 3.79}, "band_edges_from_the_vacuum_eV": {"r²SCAN+rVV10": {"highest_filled": -5.68, "lowest_empty": -2.71}, "HSE06-D3(BJ)": {"highest_filled": -6.09, "lowest_empty": -2.3}}, "dipole_e_Å": 0.35, "positions_Å": "N7 4.60 4.55 18.43; Sc10 6.51 5.10 18.65; N12 6.44 7.06 18.41; N24 7.35 4.55 16.81"}, {"state": "Sc in the second atomic layer", "formula": "Ga₆₃ScN₆₄H₁₆", "forms_relaxed_by_dft": 1, "bonded_neighbours_Å": {"Sc22": "N4 2.04, N20 2.05, N24 2.07, N36 2.10"}, "bader_charges_e": {"Sc22": 1.9}, "gap_eV": {"r²SCAN+rVV10": 3.04, "HSE06-D3(BJ)": 3.89}, "band_edges_from_the_vacuum_eV": {"r²SCAN+rVV10": {"highest_filled": -6.22, "lowest_empty": -3.18}, "HSE06-D3(BJ)": {"highest_filled": -6.65, "lowest_empty": -2.75}}, "dipole_e_Å": 0.02, "positions_Å": "N4 6.32 1.91 18.60; N20 9.31 1.93 16.86; Sc22 7.36 2.57 16.97; N24 7.34 4.64 16.85; N36 6.40 1.96 15.20"}, {"state": "Sc in the third atomic layer", "formula": "Ga₆₃ScN₆₄H₁₆", "forms_relaxed_by_dft": 1, "bonded_neighbours_Å": {"Sc42": "N56 2.05, N39 2.06, N44 2.07, N24 2.09"}, "bader_charges_e": {"Sc42": 1.9}, "gap_eV": {"r²SCAN+rVV10": 3.06, "HSE06-D3(BJ)": 3.91}, "band_edges_from_the_vacuum_eV": {"r²SCAN+rVV10": {"highest_filled": -6.19, "lowest_empty": -3.13}, "HSE06-D3(BJ)": {"highest_filled": -6.61, "lowest_empty": -2.7}}, "dipole_e_Å": 0.04, "positions_Å": "N24 7.39 4.52 17.01; N39 4.47 4.53 15.25; Sc42 6.43 5.14 15.26; N44 6.43 7.22 15.25; N56 7.39 4.53 13.55"}, {"state": "Sc in the fourth atomic layer", "formula": "Ga₆₃ScN₆₄H₁₆", "forms_relaxed_by_dft": 1, "bonded_neighbours_Å": {"Sc54": "N36 2.05, N68 2.05, N52 2.05, N56 2.07"}, "bader_charges_e": {"Sc54": 1.9}, "gap_eV": {"r²SCAN+rVV10": 3.06, "HSE06-D3(BJ)": 3.91}, "band_edges_from_the_vacuum_eV": {"r²SCAN+rVV10": {"highest_filled": -6.22, "lowest_empty": -3.16}, "HSE06-D3(BJ)": {"highest_filled": -6.65, "lowest_empty": -2.74}}, "dipole_e_Å": 0.02, "positions_Å": "N36 6.37 1.94 15.37; N52 9.30 1.94 13.65; Sc54 7.34 2.57 13.67; N56 7.33 4.64 13.65; N68 6.37 1.94 11.97"}, {"state": "Sc in the fifth atomic layer", "formula": "Ga₆₃ScN₆₄H₁₆", "forms_relaxed_by_dft": 1, "bonded_neighbours_Å": {"Sc74": "N71 2.05, N88 2.06, N56 2.06, N76 2.07"}, "bader_charges_e": {"Sc74": 1.9}, "gap_eV": {"r²SCAN+rVV10": 3.06, "HSE06-D3(BJ)": 3.91}, "band_edges_from_the_vacuum_eV": {"r²SCAN+rVV10": {"highest_filled": -6.21, "lowest_empty": -3.15}, "HSE06-D3(BJ)": {"highest_filled": -6.63, "lowest_empty": -2.72}}, "dipole_e_Å": 0.03, "positions_Å": "N56 7.39 4.53 13.77; N71 4.46 4.53 12.07; Sc74 6.42 5.15 12.07; N76 6.42 7.22 12.07; N88 7.38 4.53 10.36"}]}, "run_times": ["r²SCAN+rVV10 relaxation in our DFT code, with the learned potential PET-MAD choosing the steps, 5 runs (144 atoms): 113 to 211 s each on 16 vCPUs (AMD EPYC, Intel Xeon).", "r²SCAN+rVV10 single point in our DFT code, with a search for lower electronic states, 5 runs (144 atoms): 217 to 687 s each on 16 vCPUs (Intel Xeon).", "rev-vdW-DF2 single point in our DFT code, with a search for lower electronic states, 5 runs (144 atoms): 114 to 382 s each on 16 vCPUs (AMD EPYC, AMD EPYC 9755, Intel Xeon).", "RPBE single point in our DFT code, with a search for lower electronic states, 5 runs (144 atoms): 92 to 170 s each on 16 vCPUs (AMD EPYC, AMD EPYC 9755, Intel Xeon).", "HSE06-D3(BJ) single point in our DFT code, with a search for lower electronic states, 3 runs (144 atoms): 895 to 5,529 s each on 16 vCPUs (AMD EPYC, Intel Xeon).", "ωB97M-V single point in our DFT code, with a search for lower electronic states, 4 runs (144 atoms): 3,098 to 13,798 s each on 16 vCPUs (AMD EPYC, Intel Xeon).", "HSE06-D3(BJ) single point in our DFT code, with a search for lower electronic states, 2 runs (144 atoms): 24 to 25 s each on one H100.", "ωB97M-V single point in our DFT code, with a search for lower electronic states (144 atoms): 61 s on one H100."]}